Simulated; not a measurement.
{"formula": "La2CoIrO6", "space_group": "P2_1/c", "property": "lattice thermal conductivity", "of": {"temperature_K": 600}, "method": {"name": "the phonons' Boltzmann equation with three-phonon, four-phonon and isotope scattering but none by spins, and wave-like tunnelling between branches, on forces from r²SCAN+U", "program": "The DFT code, phono3py 4.13 and FourPhonon 1.3, with our own scripts for the force constants", "known_error": "Our test against measurement left out runs that failed such a check."}, "notes": ["The crystal is taken as perfectly ordered, and any mixing of its elements on one kind of site, as in a solid solution, would usually lower the conductivity, and greatly if their masses differ widely.", "The forces are those of the ferromagnetic state that was calculated, at 0 K. Heat that the spins carry is left out, and so is their scattering of phonons. That scattering would lower the lattice's part, above all where the spins are disordered. In our test at 300 K, MnF₂, MnO and MnTe, and NiO and Fe₂O₃ with a U, came out at 0.7 to 1.4 times their measured conductivities, but Cr₂O₃ at 3.4 times.", "Wavevectors q are in the reciprocal axes of the conventional cell.", "The values leave out spin–orbit coupling.", "The remaining notes are on the crystal's structure and ground state.", "The magnetic orders were compared without spin–orbit coupling, which is strong on Ir, and can change which is lowest.", "r²SCAN+U can choose the wrong magnetic order, or give one to a crystal that really has none."], "caution": "Some of these results are doubtful; see the notes after them.", "values": {"conductivity_W_per_m_K": null}, "structure": {"cell": {"a": 5.503, "b": 5.815, "c": 9.533, "beta": 124.41}, "sites": [["La", "4e", 0.2311, 0.0553, 0.7475], ["Co", "2a", 0, 0, 0], ["Ir", "2d", 0.5, 0, 0.5], ["O", "4e", 0.1557, 0.2025, 0.4515], ["O", "4e", 0.2676, 0.7074, 0.4577], ["O", "4e", 0.3365, 0.0233, 0.253]], "relaxed_in": "r²SCAN+U (U = 2.3 eV on Co)", "starting_structure": "a calculated one from the Materials Project"}, "ground_state": {"method": "r²SCAN+U", "program": "dft", "energy_above_hull_meV_per_atom": 0, "magnetic_order": "ferromagnetic"}, "notes_on_the_results": {"notes": ["The conductivity isn't settled, since the fitted force constants miss the cubic forces by 30.5%, where the limit is 25%. That is a failure of the fit, which in a magnet or a metal can come of the electrons changing their state as the atoms move.", "The solution itself came to 2.20 W/(m K), as a mean over directions. That and the figures below may be far off, and count as no values. The force constants were fitted to the forces in 70 randomly displaced supercells, without the long-range forces of Born charges, for which the crystal's gap in r²SCAN+U is too narrow.", "By direction, the solution came to 2.20 W/(m K) along a, 1.95 along b and 2.22 along c, and its principal values are 1.95, 2.12 and 2.55. The lowest lies along b.", "The heat capacity is 3.12 MJ/(m³ K). In displacements as large as classical thermal motion's, the cubic forces are 24% of the harmonic ones. The strongest bonds set that figure, which says little of a loosely held atom. Over all the modes, most of which carry little heat, the phonons' widths are on average 5.5% of their frequencies. Four-phonon collisions make 9% of the scattering of those that carry the heat.", "Half of the heat is carried by phonons below 53 cm⁻¹, and nine tenths below 145, in a spectrum that reaches 651. Half is carried by free paths of over 15 nm, in modes that hold 0.53% of the heat capacity. Half is carried by phonons that are faster than 2.5 km/s, and half by those that live longer than 5.5 ps. These medians follow whichever modes still carry the heat, so more scattering can raise them.", "By frequency, in steps of 50 cm⁻¹ from zero, the shares of the heat are 48, 36, 7, 2, 1, 1 and 1%, with 4% above 350. By branch, counted from the lowest at each wavevector, the first 6 carry 20, 24, 29, 5, 4 and 2%, and the other 54 together 16%.", "These are the 8 modes with the largest shares of the heat on this mesh of 315 wavevectors, each with its number of equivalent wavevectors, its frequency, speed and lifetime, and their joint share: branch 3 at q = (1/9, 0, 0), ×2, 44 cm⁻¹, 5.1 km/s, 19 ps, 5.3%; branch 3 at q = (1/9, 0, −1/5), ×2, 40 cm⁻¹, 5.0 km/s, 20 ps, 5.2%; branch 3 at q = (0, 1/7, 1/5), ×4, 63 cm⁻¹, 4.9 km/s, 7.4 ps, 3.4%; branch 3 at q = (0, 0, 1/5), ×2, 47 cm⁻¹, 5.4 km/s, 9.8 ps, 3.0%; branch 3 at q = (1/9, 1/7, −1/5), ×4, 58 cm⁻¹, 4.7 km/s, 6.5 ps, 2.7%; branch 3 at q = (1/9, 1/7, 0), ×4, 60 cm⁻¹, 4.8 km/s, 5.9 ps, 2.5%; branch 3 at q = (0, 1/7, 0), ×2, 40 cm⁻¹, 4.5 km/s, 10 ps, 2.5%; branch 1 at q = (0, 0, 1/5), ×2, 23 cm⁻¹, 2.7 km/s, 29 ps, 2.3%. The modes nearest Γ also stand for the longer waves that the mesh misses, so their shares, and those of the lowest frequencies, depend on the mesh.", "It would be 8% higher without four-phonon scattering, the same with one isotope of each element, and the same by relaxation times. Tunnelling between modes gives 21% of it, or 0.46 W/(m K), which is left out of the shares of the heat above. Our own correction for the longest sound waves, which phono3py's mesh samples poorly, gives 14% of the conductivity. In grains of 100 nm, whose walls scatter every phonon, it is 1.83 W/(m K), or 83% as much. That includes 0.46 W/(m K) of tunnelling, which was calculated again with the walls' scattering added to the modes' widths. Of the heat in those grains, tunnelling aside, half is carried below 59 cm⁻¹ and nine tenths below 159, and the lowest three branches carry 67%. With tunnelling, the conductivity within such a grain is 1.81 W/(m K) along a, 1.68 along b and 1.81 along c. Tunnelling isn't calculated again for the mean values without four-phonon scattering and with one isotope of each element, but is held at 0.46 W/(m K).", "By the fitted force constants, the lowest optical mode at Γ is 77 cm⁻¹, with 79% of its kinetic energy on La and 13% on Ir; and the lowest mode of the waves that double the cell, at q = (0, 0, 1/2), is 54 cm⁻¹, moving the atoms mostly along a, with 54% of its kinetic energy on La, 25% on Ir and 13% on O. A mode can be low because its atoms are heavy, so these shares needn't show which atom is held most loosely.", "At 600 K its phonons are strongly damped. Heat then also shifts their frequencies, which is left out, and can change the value by a third or more.", "A separate calculation of its harmonic spectrum, by frozen waves, found no imaginary mode at its own wavevectors.", "The remaining notes are on the crystal's structure and ground state.", "The crystal has moments on Ir, which has no U, and in our tests on such compounds so narrow a gap in r²SCAN+U was typically a seventh of HSE06's."]}, "run_times": {"this_property": ["Drawing of randomly displaced supercells: 2 s on 4 vCPUs (AMD EPYC).", "r²SCAN+U single point, 74 runs (spin-polarised): from 2.5 min (60 atoms, 3×3×3 k-mesh) to 49 min (100 atoms, 24 k-points) on 16 vCPUs (AMD EPYC), summing to 9.0 h.", "phono3py and FourPhonon, phonon Boltzmann transport with three-phonon scattering and randomly sampled four-phonon processes, after a fit of force constants to given forces (20 atoms, 315 three-phonon q-points): 5.3 min on 16 vCPUs (AMD EPYC).", "Together these used 146 vCPU-hours."]}}